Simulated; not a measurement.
{"material": "amorphous SiO₂/largely crystalline HfO₂ with an oxide layer of 50% Ca and 50% Zr", "family": "dipole layers between amorphous silica and largely crystalline hafnia", "design": {"dopant": "Zr", "codopant": "Ca", "share": 50}, "added_cations_1e14_per_cm2": {"Ca": 3.63, "Zr": 3.63}, "method": "Learned potentials made this structure. NEP89 quenched the two films, and PET-MAD relaxed them, and then, with every mass set to 25 u, melted the middle of the stack at 5000 K, held it at 3200 K for 4.5 ps, cooled it to 1400 K in 9 ps and then to 100 K, and relaxed it. r²SCAN at 500 eV (PAW, Γ point, dipole correction) then relaxed it for up to 12 steps, towards 0.12 eV/Å. Atoms tagged 0 stayed where the potentials put them, and those tagged 2 moved as one body. The undoped stacks' and crystalline oxides' values were calculated beforehand in the DFT code, with the same PAW files. A threshold shift is the vacuum step of a blank, which is the same stack with a layer of HfO₂, less this stack's.", "check_against_measurements": "This method missed its check: for six elements, differences between mean shifts were 0.32 V off, where 0.25 was allowed and predicting no change gives 0.44. That supports a large change's direction, and not its size. The other quantities are unchecked. No measured shift was compared for Ca. No measured shift was compared for Zr.", "limits": "There is no silicon channel, gate metal or fixed charge, and the layer was put at the interface by hand. The potentials have no explicit long-range electrostatics. PET-MAD's energies favour large dipoles more than r²SCAN's do, so it probably exaggerates differences between layers. The slab's free faces can set its gap. The melt's height is fixed by an assumed volume for each oxide, which the added thickness mostly repeats.", "note": "This is one small glass. Its step scatters from glass to glass by 0.6 to 1.2 V, depending on the layer, so only the mean of many is a prediction. A state's shares are as the DFT code divides it among the atoms, and another division would give other shares.", "zero_of_the_shifts": "The blank only adds HfO₂ to HfO₂, which should shift nothing, yet its vacuum step lies 0.26 ± 0.05 V from that of the stack with no layer, for an unknown cause. So the zero of these shifts is unsure by about that much, and those from the blank were mostly more negative than the measured ones.", "threshold_shift_of_all_cells_V": {"mean": -0.482, "standard_error": 0.075, "cells": 127, "mean_from_the_stack_with_no_layer": -0.213}, "r2SCAN": {"vacuum_step_hafnia_less_silica_eV": -0.974, "slab_gap_eV": 4.27, "highest_filled_state_shares": {"Si": 0.04, "O": 0.94, "Hf": 0.0, "Ca": 0.02, "Zr": 0.0}, "lowest_empty_state_shares": {"Si": 0.01, "O": 0.3, "Hf": 0.05, "Ca": 0.03, "Zr": 0.61}, "threshold_shift_V": -0.553, "largest_force_left_eV_per_angstrom": 0.106, "dopants": {"Ca": {"effective_coordination_number": 4.19, "oxygen_bond_angstrom": 2.301, "share_of_its_oxygens_on_Si": 0.44, "share_of_its_oxygens_on_Hf": 0.44}, "Zr": {"effective_coordination_number": 5.13, "oxygen_bond_angstrom": 2.068, "share_of_its_oxygens_on_Si": 0.29, "share_of_its_oxygens_on_Hf": 0.53}}, "Si_O_Si_bridges": 44, "oxygens_on_one_Si": 8, "O_O_bonds": 0}, "structure_from_the_learned_potentials": {"cell_angstrom": [10.5, 10.5, 29.0], "elements": "Si Si O O Si O Si O Si Si O O O O O O Si O O Si O O Si O O O O O Si O O O O Si O O Si Si O O Si O Si Si O O Si Si O O O O O O Si O O O O O O O Si O O Si O Si Si O O Si O O O Hf Hf O Hf Hf O Hf Hf O O O O O O Hf O O O O O O O O O Hf Hf O O O Hf Hf O O O Hf O O O O Hf O Hf O O Hf Hf O Hf Hf Hf Hf O O O O O Hf O Hf O O O O O Hf O O O Hf O O O Ca O O O Ca Zr Ca Ca Zr Zr O O O O O O Zr", "tags": "10101111000111100010000110110000000110011110001110101001110001100001000111221222111212212211122122212112111212222121112212112121112222112121112211111111111111111111", "positions_angstrom": [[0.088, 5.202, 10.902], [3.743, 7.962, 6.207], [1.595, 2.169, 16.338], [6.683, 7.696, 8.102], [9.439, 5.165, 13.78], [1.417, 8.014, 9.44], [5.9, 9.995, 12.297], [2.654, 5.577, 9.148], [7.82, 4.75, 7.26], [2.595, 2.684, 7.537], [5.491, 1.182, 6.374], [2.205, 10.154, 11.309], [3.876, 6.699, 11.568], [4.43, 0.091, 12.765], [5.984, 10.122, 10.638], [7.615, 5.301, 8.779], [2.109, 6.927, 8.517], [10.08, 1.79, 8.373], [6.293, 6.676, 10.56], [6.416, 6.373, 8.987], [4.412, 10.348, 8.336], [3.906, 3.559, 7.856], [4.159, 0.345, 6.799], [7.059, 0.139, 13.15], [5.822, 8.379, 12.524], [9.396, 4.462, 7.097], [5.094, 4.241, 15.107], [4.091, 1.344, 10.524], [6.806, 7.455, 6.491], [1.114, 6.364, 7.385], [6.284, 1.548, 8.87], [2.072, 2.208, 8.973], [2.573, 7.153, 5.355], [4.028, 4.717, 8.977], [5.128, 5.672, 8.324], [0.116, 3.785, 10.074], [10.305, 8.039, 9.583], [6.64, 1.864, 7.305], [7.368, 5.939, 6.235], [1.59, 5.329, 11.515], [4.519, 5.405, 14.105], [9.576, 4.997, 12.156], [0.614, 10.31, 11.518], [9.496, 8.738, 6.563], [3.752, 9.564, 5.907], [1.523, 3.654, 6.863], [3.282, 0.82, 11.864], [0.54, 2.286, 9.558], [4.097, 4.284, 10.545], [0.493, 5.216, 5.167], [5.783, 5.885, 13.136], [6.892, 3.44, 7.028], [9.509, 9.387, 15.523], [9.544, 8.254, 8.124], [1.056, 6.641, 5.793], [10.017, 6.51, 10.118], [10.16, 9.219, 10.721], [0.242, 1.323, 10.862], [3.296, 7.754, 7.772], [2.926, 1.389, 6.646], [8.011, 1.134, 6.907], [0.332, 10.485, 13.125], [3.22, 5.194, 11.626], [10.473, 7.84, 5.61], [5.292, 7.533, 5.875], [9.605, 1.288, 6.879], [10.063, 10.273, 6.497], [5.186, 0.576, 9.604], [0.107, 3.94, 6.159], [7.954, 8.522, 6.02], [10.096, 2.412, 5.771], [5.464, 6.947, 11.936], [3.274, 3.611, 17.977], [9.828, 1.799, 15.118], [1.88, 3.964, 22.016], [8.6, 0.463, 23.398], [7.007, 2.086, 18.296], [4.599, 7.469, 21.822], [3.353, 0.466, 23.407], [6.014, 2.215, 22.297], [3.201, 9.185, 19.858], [1.81, 9.239, 18.294], [1.867, 2.104, 18.559], [9.851, 3.968, 21.811], [3.249, 2.196, 20.07], [9.85, 0.466, 21.815], [4.649, 2.219, 23.774], [5.729, 9.251, 20.168], [4.599, 0.469, 21.819], [0.767, 5.716, 22.297], [3.049, 0.493, 18.119], [1.172, 5.345, 16.507], [5.79, 2.234, 20.057], [9.848, 7.467, 21.812], [1.88, 7.467, 22.017], [8.63, 3.556, 17.221], [9.898, 2.218, 23.772], [7.458, 9.216, 23.821], [7.457, 5.711, 23.826], [6.953, 9.298, 18.421], [6.014, 9.216, 22.299], [0.477, 7.504, 18.162], [5.741, 7.531, 18.308], [2.207, 2.216, 23.833], [9.67, 7.538, 19.683], [9.608, 0.447, 19.651], [0.575, 3.808, 18.328], [2.208, 9.216, 23.832], [0.491, 9.212, 20.104], [3.352, 7.466, 23.409], [7.129, 0.465, 22.006], [4.599, 3.973, 21.822], [1.879, 0.466, 22.019], [0.477, 0.449, 18.172], [0.767, 2.215, 22.301], [6.436, 2.143, 16.26], [6.929, 5.914, 18.443], [5.74, 5.707, 20.152], [9.899, 9.212, 23.772], [8.603, 7.462, 23.398], [9.667, 3.92, 19.753], [7.456, 2.213, 23.82], [4.358, 0.431, 19.732], [4.28, 7.437, 19.692], [0.766, 9.215, 22.3], [1.707, 5.784, 18.389], [7.13, 3.966, 22.007], [3.498, 4.589, 13.095], [8.525, 5.625, 19.628], [1.742, 9.373, 16.192], [7.126, 7.463, 22.014], [3.352, 3.965, 23.408], [9.898, 5.713, 23.768], [8.602, 3.963, 23.396], [0.498, 5.745, 20.124], [0.496, 2.145, 20.192], [4.649, 5.716, 23.783], [8.348, 7.603, 17.998], [2.206, 5.716, 23.828], [4.45, 3.906, 19.641], [8.484, 2.308, 19.747], [7.212, 5.965, 16.381], [4.651, 9.218, 23.778], [6.012, 5.713, 22.305], [6.072, 4.064, 18.134], [8.448, 9.22, 19.894], [2.941, 7.42, 18.027], [7.692, 0.476, 15.175], [9.356, 6.637, 14.432], [5.719, 0.452, 18.227], [2.462, 1.895, 12.708], [0.386, 2.496, 12.952], [0.481, 0.126, 15.236], [1.853, 7.173, 15.401], [3.924, 2.537, 16.025], [0.07, 3.525, 16.226], [8.34, 7.736, 15.951], [0.24, 4.334, 14.321], [8.237, 0.447, 18.035], [3.253, 5.604, 19.778], [8.192, 4.218, 14.227], [6.956, 9.045, 16.28], [3.777, 6.579, 14.833], [7.024, 4.032, 15.782]]}, "structure_after_r2SCAN": {"cell_angstrom": [10.5, 10.5, 29.0], "elements": "Si Si O O Si O Si O Si Si O O O O O O Si O O Si O O Si O O O O O Si O O O O Si O O Si Si O O Si O Si Si O O Si Si O O O O O O Si O O O O O O O Si O O Si O Si Si O O Si O O O Hf Hf O Hf Hf O Hf Hf O O O O O O Hf O O O O O O O O O Hf Hf O O O Hf Hf O O O Hf O O O O Hf O Hf O O Hf Hf O Hf Hf Hf Hf O O O O O Hf O Hf O O O O O Hf O O O Hf O O O Ca O O O Ca Zr Ca Ca Zr Zr O O O O O O Zr", "tags": "10101111000111100010000110110000000110011110001110101001110001100001000111221222111212212211122122212112111212222121112212112121112222112121112211111111111111111111", "positions_angstrom": [[0.023, 5.164, 10.769], [3.743, 7.962, 6.207], [1.525, 1.822, 15.929], [6.683, 7.696, 8.102], [9.195, 4.861, 13.462], [1.413, 7.996, 9.451], [5.965, 9.853, 12.186], [2.655, 5.577, 9.138], [7.82, 4.75, 7.26], [2.595, 2.684, 7.537], [5.491, 1.182, 6.374], [2.246, 10.155, 11.298], [3.832, 6.736, 11.521], [4.515, -0.075, 12.741], [5.94, 9.967, 10.533], [7.615, 5.301, 8.779], [2.109, 6.927, 8.517], [10.08, 1.79, 8.373], [6.286, 6.658, 10.542], [6.416, 6.373, 8.987], [4.412, 10.348, 8.336], [3.906, 3.559, 7.856], [4.159, 0.345, 6.799], [7.178, 0.042, 12.888], [5.88, 8.259, 12.531], [9.396, 4.462, 7.097], [5.037, 3.88, 14.771], [4.152, 1.32, 10.581], [6.806, 7.455, 6.491], [1.114, 6.364, 7.385], [6.284, 1.548, 8.87], [2.072, 2.208, 8.973], [2.573, 7.153, 5.355], [4.028, 4.717, 8.977], [5.128, 5.672, 8.324], [0.175, 3.818, 9.873], [10.298, 8.035, 9.567], [6.64, 1.864, 7.305], [7.368, 5.939, 6.235], [1.492, 5.383, 11.444], [4.543, 5.238, 14.014], [9.424, 4.758, 11.862], [0.642, 10.276, 11.488], [9.496, 8.738, 6.563], [3.752, 9.564, 5.907], [1.523, 3.654, 6.863], [3.372, 0.727, 11.909], [0.552, 2.287, 9.53], [4.047, 4.296, 10.556], [0.493, 5.216, 5.167], [5.735, 5.69, 12.965], [6.892, 3.44, 7.028], [9.438, 9.024, 15.298], [9.544, 8.254, 8.124], [1.056, 6.641, 5.793], [9.962, 6.522, 10.077], [10.17, 9.237, 10.671], [0.329, 1.332, 10.851], [3.296, 7.754, 7.772], [2.926, 1.389, 6.646], [8.011, 1.134, 6.907], [0.353, 10.407, 13.075], [3.12, 5.252, 11.565], [10.473, 7.84, 5.61], [5.292, 7.533, 5.875], [9.605, 1.288, 6.879], [10.063, 10.273, 6.497], [5.198, 0.551, 9.595], [0.107, 3.94, 6.159], [7.954, 8.522, 6.02], [10.096, 2.412, 5.771], [5.436, 6.873, 11.896], [3.287, 3.153, 17.536], [9.673, 1.553, 14.995], [1.826, 3.553, 21.599], [8.545, 0.052, 22.981], [6.912, 1.676, 17.966], [4.544, 7.058, 21.405], [3.299, 0.054, 22.99], [5.96, 1.804, 21.88], [3.153, 8.766, 19.508], [1.771, 8.81, 17.952], [1.878, 1.733, 18.131], [9.796, 3.556, 21.394], [3.201, 1.811, 19.674], [9.795, 0.055, 21.398], [4.595, 1.808, 23.357], [5.669, 8.837, 19.769], [4.544, 0.058, 21.402], [0.712, 5.304, 21.88], [2.948, 0.059, 17.776], [1.242, 4.984, 16.127], [5.727, 1.827, 19.681], [9.794, 7.056, 21.395], [1.825, 7.056, 21.6], [8.634, 3.374, 17.003], [9.843, 1.807, 23.355], [7.403, 8.805, 23.404], [7.402, 5.3, 23.409], [6.886, 8.901, 18.043], [5.96, 8.804, 21.882], [0.42, 7.094, 17.771], [5.695, 7.128, 17.92], [2.152, 1.805, 23.416], [9.607, 7.137, 19.279], [9.564, 0.06, 19.218], [0.589, 3.45, 17.975], [2.153, 8.805, 23.415], [0.442, 8.852, 19.674], [3.297, 7.054, 22.992], [7.074, 0.054, 21.589], [4.545, 3.562, 21.405], [1.824, 0.054, 21.602], [0.365, 0.041, 17.617], [0.712, 1.804, 21.884], [6.443, 1.764, 15.935], [6.9, 5.526, 18.067], [5.684, 5.309, 19.747], [9.844, 8.801, 23.355], [8.548, 7.051, 22.981], [9.591, 3.534, 19.32], [7.401, 1.802, 23.404], [4.283, 0.019, 19.345], [4.244, 7.03, 19.295], [0.711, 8.804, 21.883], [1.666, 5.406, 18.02], [7.075, 3.554, 21.59], [3.294, 4.686, 13.069], [8.471, 5.255, 19.289], [1.73, 8.989, 15.864], [7.071, 7.052, 21.597], [3.297, 3.554, 22.991], [9.843, 5.302, 23.352], [8.548, 3.552, 22.98], [0.44, 5.35, 19.728], [0.455, 1.7, 19.738], [4.594, 5.305, 23.366], [8.281, 7.206, 17.621], [2.151, 5.305, 23.411], [4.407, 3.504, 19.209], [8.433, 1.902, 19.368], [7.113, 5.593, 16.016], [4.596, 8.807, 23.361], [5.957, 5.302, 21.888], [6.053, 3.666, 17.764], [8.404, 8.835, 19.496], [2.894, 7.049, 17.658], [7.697, 0.144, 14.956], [9.059, 6.356, 14.011], [5.644, 0.048, 17.854], [2.685, 1.761, 12.935], [0.459, 2.246, 12.972], [0.384, -0.15, 15.292], [2.006, 6.862, 15.118], [3.69, 2.121, 15.193], [-0.028, 3.252, 15.952], [8.202, 7.396, 15.569], [0.012, 4.12, 14.076], [8.163, 0.068, 17.644], [3.211, 5.184, 19.363], [7.988, 3.854, 13.847], [6.833, 8.705, 15.925], [4.048, 6.407, 14.922], [6.927, 3.649, 15.475]]}, "run_times": ["melt and quench of 2 cells with the learned potential PET-MAD, 64 runs (164 atoms): 1,963 to 5,732 s each on 4 vCPUs (AMD EPYC, Intel Xeon).", "r²SCAN relaxation, 127 runs (164 atoms): 104 to 916 s each on 16 vCPUs (AMD EPYC, Intel Xeon).", "HSE06 single point, 4 runs (164 atoms): 477 to 692 s each on 16 vCPUs (AMD EPYC, Intel Xeon)."]}